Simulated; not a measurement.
{"formula": "PdPtBi", "space_group": "C2/m", "property": "plasma frequency and Fermi velocity", "method": {"name": "r²SCAN", "program": "The DFT code and BoltzTraP2 26.3.1", "known_error": "In our tests on 28 metals, its plasma frequencies missed the measured ones by 13% in the median and were mostly too high, most of all in the magnets Fe and FeSn, at 1.7 and 2.6 times the measured."}, "notes": ["BoltzTraP2 interpolated the bands from 1214 irreducible k-points. The sums over the Fermi surface are at 300 K, without spin–orbit coupling. The plasma frequency is Drude's, unscreened. All electrons are taken to have one mean free path λ, which isn't calculated. Correlations that make electrons heavier are left out."], "values": {"plasma_frequency_eV": 5.29, "rms_fermi_velocity_1e5_m_per_s": 6.53, "resistivity_times_mean_free_path_1e-16_ohm_m2": 12.1, "lowest_plasma_frequency_eV": 5.02, "highest_plasma_frequency_eV": 5.58, "resistivity_times_mean_free_path_along_best_axis_1e-16_ohm_m2": 11.2, "resistivity_times_mean_free_path_along_worst_axis_1e-16_ohm_m2": 12.6}, "structure": {"cell": {"a": 8.808, "b": 4.178, "c": 6.858, "beta": 107.08}, "sites": [["Pd", "4i", 0.1265, 0, 0.4186], ["Pt", "4i", 0.4077, 0, 0.2929], ["Bi", "4i", 0.3109, 0, 0.8312]], "relaxed_in": "r²SCAN", "starting_structure": "a calculated one from the Alexandria database"}, "ground_state": {"method": "r²SCAN", "program": "dft", "energy_above_hull_meV_per_atom": 39, "magnetic_order": "none"}, "notes_on_the_results": {"notes": ["The plasma frequency is 5.58 eV at 5° from [101], 5.24 at 19° from [10−1] and 5.02 along b, with a root mean square of 5.29. On their own k-mesh, these sums have 0.50 states per eV and atom at the Fermi level.", "The resistivity times λ is 11.2 × 10⁻¹⁶ Ω m² at 8° from a, 12.5 along b and 12.6 at 8° from the normal to the ab plane, with a harmonic mean of 12.1."]}, "run_times": {"this_property": ["r²SCAN single point with band energies (6 atoms, 400 k-points, bands at 160 k-points): 28 s on 4 vCPUs (AMD EPYC).", "r²SCAN single point with band energies, 4 runs (6 atoms, 400 k-points): from 12 s (bands at 466 k-points) to 21 s (bands at 1,214 k-points) on 16 vCPUs (AMD EPYC), summing to 60 s.", "BoltzTraP2, band interpolation and Boltzmann transport, 3 runs (6 atoms, 4 bands): from 8 s (160 irreducible k-points) to 12 s (1,214 irreducible k-points) on 4 vCPUs (AMD EPYC), summing to 28 s.", "Together these used 20 vCPU-minutes."]}}